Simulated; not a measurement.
{"formula": "NbFeSn", "space_group": "F-43m", "property": "magnetocrystalline anisotropy and orbital moments", "method": {"name": "r²SCAN with spin–orbit coupling, by second variation with a local stand-in for r²SCAN's exchange–correlation kernel in the spins' response", "program": "dft", "known_error": "We haven't tested its orbital moments against measurements."}, "notes": ["Orbital moments are means over a site's atoms, within atomic spheres, in second variation, and positive where parallel to the atom's spin.", "The finest k-mesh has 729 points, with 43 empty bands and a smearing of 0.1 eV.", "The remaining notes are on the crystal's structure and ground state.", "r²SCAN puts the magnetic metals Cr, Fe and Co too low in energy beside many of their compounds, so one that has been made can seem unstable, most of all where that element is among its competing phases.", "r²SCAN can give a metal moments that are too large, or that the real one lacks, and can choose the wrong order."], "caution": "The crystal's structure or ground state is in some doubt; see the notes after the results.", "structure": {"cell": {"a": 6.034}, "sites": [["Nb", "4a", 0, 0, 0], ["Fe", "4c", 0.25, 0.25, 0.25], ["Sn", "4b", 0.5, 0.5, 0.5]], "relaxed_in": "r²SCAN", "starting_structure": "a calculated one from the Open Quantum Materials Database"}, "values": {"anisotropy_constant_MJ_per_m3": null, "spin_magnetisation_T": 0.21, "orbital_moments_μB": {"spins along a": {"Nb": -0.013, "Fe": 0.044}}}, "ground_state": {"method": "r²SCAN", "program": "dft", "energy_above_hull_meV_per_atom": 86, "magnetic_order": "ferrimagnetic"}, "notes_on_the_results": {"notes": ["Spin–orbit coupling is added to the collinear state by second variation. In r²SCAN the spin moments within atomic spheres are Nb −0.55, Fe 1.78 μB.", "The crystal and its order are cubic, so to second order in the coupling no direction is favoured. The fourth-order constant that is left isn't calculated. In a metal it is usually some hundredths of a MJ/m³, but can be much more where an atom has a large orbital moment.", "The remaining notes are on the crystal's structure and ground state.", "Learned potentials relaxed some other structures of this formula and put them higher, and DFT didn't calculate them, so one may still be lower."]}, "run_times": {"this_property": ["r²SCAN single point with force-theorem magnetic anisotropy (3 atoms, 9×9×9 k-mesh, spin-polarised): 29 s on 4 vCPUs (Intel Xeon)."]}}